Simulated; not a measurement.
{"formula": "Ca3RhN3", "space_group": "Cmcm", "property": "plasma frequency and Fermi velocity", "method": {"name": "r²SCAN", "program": "The DFT code and BoltzTraP2 26.3.1", "known_error": "In our tests on 28 metals, its plasma frequencies missed the measured ones by 13% in the median and were mostly too high, most of all in the magnets Fe and FeSn, at 1.7 and 2.6 times the measured."}, "notes": ["BoltzTraP2 interpolated the bands from 2880 irreducible k-points. The sums over the Fermi surface are at 300 K, without spin–orbit coupling. The plasma frequency is Drude's, unscreened. All electrons are taken to have one mean free path λ, which isn't calculated. Correlations that make electrons heavier are left out."], "values": {"plasma_frequency_eV": 1.25, "rms_fermi_velocity_1e5_m_per_s": 1.48, "resistivity_times_mean_free_path_1e-16_ohm_m2": 50.6, "lowest_plasma_frequency_eV": 0.4, "highest_plasma_frequency_eV": 1.58, "resistivity_times_mean_free_path_along_best_axis_1e-16_ohm_m2": 30.7, "resistivity_times_mean_free_path_along_worst_axis_1e-16_ohm_m2": 341}, "structure": {"cell": {"a": 8.49, "b": 10.347, "c": 4.955}, "sites": [["Ca", "4c", 0, 0.1066, 0.25], ["Ca", "8g", 0.2153, 0.3842, 0.25], ["Rh", "4c", 0, 0.6957, 0.25], ["N", "4c", 0, 0.8798, 0.25], ["N", "8g", 0.2052, 0.6213, 0.25]], "relaxed_in": "r²SCAN", "starting_structure": "a calculated one from the Open Quantum Materials Database"}, "ground_state": {"method": "r²SCAN", "program": "dft", "energy_above_hull_meV_per_atom": 11, "magnetic_order": "none"}, "notes_on_the_results": {"notes": ["The plasma frequency is 1.58 eV along a, 1.43 along c and 0.40 along b, with a root mean square of 1.25. On their own k-mesh, these sums have 0.43 states per eV and atom at the Fermi level.", "The resistivity times λ is 30.7 × 10⁻¹⁶ Ω m² along a, 42.2 along c and 341 along b, with a harmonic mean of 50.6."]}, "run_times": {"this_property": ["r²SCAN single point with band energies, 10 runs (14 atoms, 200 k-points): from 10 s (bands at 64 k-points) to 41 s (bands at 1,440 k-points) on 16 vCPUs (AMD EPYC), summing to 3.6 min.", "BoltzTraP2, band interpolation and Boltzmann transport, 5 runs (14 atoms, 5 bands): from 2 s (64 irreducible k-points) to 41 s (2,880 irreducible k-points) on 4 vCPUs (AMD EPYC), summing to 54 s.", "Together these used 61 vCPU-minutes."]}}